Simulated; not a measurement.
{"formula": "Sr2Fe2Ge2N", "space_group": "C2/m", "property": "plasma frequency and Fermi velocity", "method": {"name": "r²SCAN", "program": "The DFT code and BoltzTraP2 26.3.1", "known_error": "In our tests on 28 metals, its plasma frequencies missed the measured ones by 13% in the median and were mostly too high, most of all in the magnets Fe and FeSn, at 1.7 and 2.6 times the measured."}, "notes": ["BoltzTraP2 interpolated the bands from 4888 irreducible k-points. The sums over the Fermi surface are at 300 K, without spin–orbit coupling. The plasma frequency is Drude's, unscreened. All electrons are taken to have one mean free path λ, which isn't calculated. Correlations that make electrons heavier are left out.", "These are the figures of the magnetic order that is given, and can change much with that order.", "The remaining notes are on the crystal's structure and ground state.", "r²SCAN can give a metal moments that are too large, or that the real one lacks, and can choose the wrong order."], "caution": "Some of these results are doubtful; see the notes after them.", "structure": {"cell": {"a": 11.387, "b": 4.14, "c": 7.294, "beta": 127.18}, "sites": [["Sr", "4i", 0.4434, 0, 0.7068], ["Fe", "4i", 0.1846, 0, 0.0787], ["Ge", "4i", 0.177, 0, 0.7368], ["N", "2a", 0, 0, 0]], "relaxed_in": "r²SCAN", "starting_structure": "a calculated one, made by putting other elements into a structure from the Materials Project or the Crystallography Open Database and relaxing it with the learned potential PET-OMat"}, "values": {"plasma_frequency_eV": 1.33, "rms_fermi_velocity_1e5_m_per_s": 2.29, "resistivity_times_mean_free_path_1e-16_ohm_m2": 73.7, "lowest_plasma_frequency_eV": 0.69, "highest_plasma_frequency_eV": 1.92, "resistivity_times_mean_free_path_along_best_axis_1e-16_ohm_m2": 41.6, "resistivity_times_mean_free_path_along_worst_axis_1e-16_ohm_m2": 197}, "ground_state": {"method": "r²SCAN", "program": "dft", "energy_above_hull_meV_per_atom": 0, "magnetic_order": "antiferromagnetic"}, "notes_on_the_results": {"notes": ["The plasma frequency is 1.92 eV along b, 1.08 normal to the bc plane and 0.69 along c, with a root mean square of 1.33. On their own k-mesh, these sums have 0.25 states per eV and atom at the Fermi level.", "The resistivity times λ is 41.6 × 10⁻¹⁶ Ω m² along b, 86.2 at 5° from the normal to the bc plane and 197 at 5° from c, with a harmonic mean of 73.7.", "In this method it has few carriers, whose number rests on a slight overlap of the bands, so these figures are only rough."]}, "run_times": {"this_property": ["r²SCAN single point with band energies, 17 runs (14 atoms, 384 k-points, spin-polarised): from 33 s (bands at 85 k-points) to 1.9 min (bands at 698 k-points) on 16 vCPUs (AMD EPYC), summing to 21 min.", "BoltzTraP2, band interpolation and Boltzmann transport, 4 runs (14 atoms, 10 bands): from 4 s (85 irreducible k-points) to 14 s (1,675 irreducible k-points) on 4 vCPUs (AMD EPYC), summing to 27 s.", "BoltzTraP2, band interpolation and Boltzmann transport (14 atoms, 10 bands, 4,888 irreducible k-points): 61 s on 32 vCPUs (AMD EPYC).", "Together these used 6.2 vCPU-hours."]}}